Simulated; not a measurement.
{"formula": "AcFePdH6", "space_group": "P-6m2", "property": "magnetic ground state among collinear orders", "method": {"name": "r²SCAN", "program": "dft", "known_error": "On metals of V to Ni other than oxides and halides in our tests, it told rightly whether a magnet has a net moment or is an antiferromagnet in 82 of 96, made strong magnets' net moments 14% too large on average, and gave moments to 13 of 22 that have no magnetic order."}, "notes": ["The moments are spins alone, and a site's is that within a sphere whose radius is about 0.4 of its atom's shortest bond.", "The values with spin–orbit coupling rest on a further run, with no atom moved and the spins started along c. All the others leave it out.", "Plain r²SCAN's moments in the antiferromagnetic metals that we tested were about right where the measured ones are large, but 1 to 2 μB too high where those are about 2 μB or less. Plain r²SCAN also gives moments, small or large, to many metals that have no magnetic order.", "r²SCAN puts the magnetic metals Cr, Fe and Co too low in energy beside many of their compounds, so this crystal's energy above the hull may be too high."], "caution": "Some of these results are doubtful; see the notes after them.", "structure": {"cell": {"a": 4.702, "c": 4.682}, "sites": [["Ac", "1a", 0, 0, 0], ["Fe", "1d", "1/3", "2/3", 0.5], ["Pd", "1f", "2/3", "1/3", 0.5], ["H", "6n", 0.4864, 0.5136, 0.2618]], "relaxed_in": "r²SCAN", "starting_structure": "a calculated one from the Alexandria database"}, "values": {"magnetic_order": "antiferromagnetic", "kind_of_order_is_decided_in_this_method": true, "net_moment_μB_per_formula_unit": 0.0, "site_moments_μB": {"Fe": [2.04, -2.04]}, "with_spin_orbit": {"sizes_of_spin_moments_μB": {"Fe": 2.05}}, "without_it_on_the_same_k_points": {"sizes_of_spin_moments_μB": {"Fe": 2.05}}, "list_of_orders": [{"order": "the ground state's order (spins opposed in all of the Fe–Fe pairs at 4.66 Å and none at 4.71 Å)", "energy_meV_per_magnetic_atom": -25}, {"order": "parallel spins", "energy_meV_per_magnetic_atom": 0}, {"order": "spins opposed in none of the Fe–Fe pairs at 4.66 Å and 2/3 at 4.71 Å (1.5 μB on Fe)", "energy_meV_per_magnetic_atom": 70}, {"order": "spins opposed in all of the Fe–Fe pairs at 4.66 Å and 2/3 at 4.71 Å", "energy_meV_per_magnetic_atom": 147}]}, "ground_state": {"method": "r²SCAN", "program": "dft", "energy_above_hull_meV_per_atom": 37}, "notes_on_the_results": {"notes": ["By their coarse meshes of k-points, the list's energies can be several meV off.", "Spins are opposed in all of the Fe–Fe pairs at 4.68 Å and in none at 4.70 Å. The spins form alternating (001) layers, 4.7 Å apart.", "This is the lowest state found from nine collinear starts. The list's distances and energies, per Fe, are from rougher runs with fewer k-points, on the structure relaxed from parallel spins. With the two compared states relaxed and with the full k-points, this state lies 26 meV per Fe below parallel spins. The list leaves out the state without moments, which lies at +672."]}}